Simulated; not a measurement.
{"formula": "RbCd3Br7", "space_group": "C2/m", "property": "Bader charges", "method": {"name": "r²SCAN+rVV10, with Bader's analysis of the density", "program": "our DFT code", "known_error": "In our tests on over 100 crystals, our DFT code's and VASP's mean charges of an element differed by 0.01 e in the median, and by about 0.3 e at most, in perchlorates, where our DFT code's match a calculation with all the electrons."}, "notes": ["Sites are numbered by element in the order of the structure's list, and are given only where an element's atoms differ by 0.05 e or more.", "A Bader charge is not an oxidation state: in a salt it's usually smaller, and in an alloy it also counts how the atoms share the space.", "Our own script averages the atoms' charges, and gives any maximum of the density on a bond between two like atoms of a non-metal or metalloid to those atoms.", "The remaining notes are on the crystal's structure and ground state.", "The gap of a halide in r²SCAN+rVV10 is typically 25 to 35% too narrow, by our tests."], "caution": "The crystal's structure or ground state is in some doubt; see the notes after the results.", "values": {"mean_charges_e": {"Rb": 0.86, "Cd": 1.08, "Br": -0.59}, "charges_of_unlike_sites_e": {"Br1": -0.65, "Br2": -0.56, "Br3": -0.58}, "mean_basin_volumes_Å3": {"Rb": 29.1, "Cd": 18.3, "Br": 35.2}}, "structure": {"cell": {"a": 9.948, "b": 9.837, "c": 6.843, "beta": 80.68}, "sites": [["Rb", "2a", 0, 0, 0], ["Cd", "2b", 0, 0.5, 0], ["Cd", "4h", 0, 0.2889, 0.5], ["Br", "2c", 0, 0, 0.5], ["Br", "4i", 0.3444, 0, 0.7035], ["Br", "8j", 0.1535, 0.2988, 0.7841]], "relaxed_in": "r²SCAN+rVV10", "starting_structure": "a calculated one from the Alexandria database"}, "ground_state": {"method": "r²SCAN+rVV10", "program": "our DFT code", "energy_above_hull_meV_per_atom": 69, "magnetic_order": "none"}, "notes_on_the_results": {"notes": ["The remaining notes are on the crystal's structure and ground state.", "The crystal's strongest bonds, judged by their lengths, formed layers before its relaxation, and now form a three-dimensional network."]}, "run_times": {"this_property": ["Our DFT code, r²SCAN+rVV10 single point with Bader charges (11 atoms, 128 k-points): 15 s on 16 vCPUs (Intel Xeon)."]}}